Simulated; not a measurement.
{"formula": "CuAlS2", "space_group": "I-42d", "property": "point defect", "of": {"defect": "Al on S's site"}, "method": {"name": "r²SCAN supercell at one k-point, searched from several starting structures in PBEsol, corrected for its size, and set against HSE06's band edges", "program": "VASP 6.6.1, with our DFT code for the band edges and the permittivity, and pydefect 0.10.1 for the correction", "known_error": "This sort of defect wasn't checked systematically, but donors' levels deeper than 0.1 eV were 0.4 eV from measured ones on average, and anion vacancies' 0.6 eV; formation energies were 0.5 eV off for Schottky and Frenkel pairs, nearly all in halides, and a like calculation of neutral oxygen vacancies was 0.8 eV off."}, "notes": ["Charges from +3 to −3 were calculated, in a supercell of 48 atoms whose images lie 9.9 Å apart. There, at one mean-value k-point, away from Γ, VASP relaxed 20 defect structures with PBEsol, and then, with r²SCAN, the best at each charge that the defect held. A relaxation stops, often at its first step in the second functional, once it is predicted to gain under 4 meV more in the first or 8 meV in the second, and that gain is counted. One that runs out of steps may have up to 50 meV left. The size correction (after Kumagai and Oba) uses a static permittivity of 7.8 to 8.1 by axis.", "The remaining notes are on the crystal's structure and ground state.", "r²SCAN puts Cu's and Ag's filled d levels too high, so such a compound's gap is typically 0.6 to 1.1 eV too narrow, and can close."], "caution": "Some of these results are doubtful; see the notes after them.", "structure": {"cell": {"a": 5.294, "c": 10.478}, "sites": [["Cu", "4a", 0, 0, 0], ["Al", "4b", 0, 0, 0.5], ["S", "8d", 0.2568, 0.25, 0.125]], "relaxed_in": "r²SCAN", "starting_structure": "a measured one from the Crystallography Open Database"}, "values": {"host_band_gap_eV": 3.16, "stable_charges": [2, 1, 0, -1, -2], "transition_levels": [{"charges": "+2/+1", "above_valence_band_eV": 0.55, "below_conduction_band_eV": 2.61}, {"charges": "+1/0", "above_valence_band_eV": 1.49, "below_conduction_band_eV": 1.67}, {"charges": "0/-1", "above_valence_band_eV": 2.36, "below_conduction_band_eV": 0.8}, {"charges": "-1/-2", "above_valence_band_eV": 3.04, "below_conduction_band_eV": 0.11}], "formation_energy_with_fermi_level_at_valence_band_top_eV": {"+2": 2.63, "+1": 3.18, "0": 4.66, "-1": 7.02, "-2": 10.06, "-3": 13.98}, "formation_energy_with_fermi_level_in_mid_gap_eV": 4.66, "growth_for_these_energies": {"favours_the_defect": "most", "chemical_potentials_from_elements_at_0_K_eV": {"Al": -0.95, "S": -1.47}, "in_equilibrium_with": ["elemental Cu", "solid CuAl₅S₈ from the Materials Project"]}, "opposite_growth": {"chemical_potentials_from_elements_at_0_K_eV": {"Al": -3.27, "S": 0.0}, "in_equilibrium_with": ["elemental S", "solid Cu₃AlS₄ from our own calculations"], "adds_to_formation_energy_eV": 3.79}, "unpaired_electrons": {"+2": 1, "+1": 0, "0": 1, "-1": 0, "-2": 1}, "capture_of_a_carrier": {"charge_before": 1, "captures": "electron", "zero_phonon_line_eV": 1.67, "relaxation_energy_eV": 0.23, "mean_phonon_energy_meV": 34, "huang_rhys_factor": 6.7, "classical_barrier_to_nonradiative_capture_eV": 2.26, "emission_peak_if_radiative_eV": 1.44, "emission_width_at_300_K_eV": 0.27}}, "ground_state": {"method": "r²SCAN", "program": "our DFT code", "energy_above_hull_meV_per_atom": 0, "magnetic_order": "none"}, "notes_on_the_results": {"notes": ["Aligned by the mean electrostatic potential, HSE06's valence-band top lies 0.82 eV below r²SCAN's, and its conduction-band bottom 0.04 eV above r²SCAN's, whose gap is 2.29 eV with the supercell's settings. Unless it is said below, a deep level stays put while those edges move, so its depth changes by that edge's shift.", "At a charge of −2, with one unpaired electron and 62% of the atoms' spin on two Cu and one Al, it has 2 Cu at 2.33 to 2.38 Å and 2 Al at 2.41 Å, where S had 2 Al at 2.26 Å and 2 Cu at 2.31 Å, and lies 0.4 Å off the site. At a charge of −1, it has 2 Cu at 2.36 to 2.50 Å and 2 Al at 2.46 Å, where S had 2 Al at 2.26 Å and 2 Cu at 2.31 Å, and lies 0.4 Å off the site. At a charge of 0, with one unpaired electron and 43% of the atoms' spin on one Al and one Cu, it has 2 Cu at 2.46 to 2.58 Å and 2 Al at 2.49 Å, where S had 2 Al at 2.26 Å and 2 Cu at 2.31 Å, and lies 0.4 Å off the site. At a charge of +1, it has 2 Al at 2.53 Å and 2 Cu at 2.57 to 2.59 Å, where S had 2 Al at 2.26 Å and 2 Cu at 2.31 Å, and lies 0.3 Å off the site. At a charge of +2, with one unpaired electron and 63% of the atoms' spin on three Al, two S and one Cu, it has 2 Cu at 2.51 Å and 2 Al at 2.68 Å, where S had 2 Al at 2.26 Å and 2 Cu at 2.31 Å, and lies 0.4 Å off the site.", "At a charge of +1 the defect can capture an electron from the conduction-band bottom, which frees 1.67 eV. The atoms then move, by 2.1 amu^½ Å in mass-weighted distance, and give 0.23 eV to phonons, so the emission peaks at 1.44 eV. Of that relaxation, 0.07 eV is the correction for the cell's size, mostly for the ions' polarisation beyond it. The motion and its forces are only those within the cell. By the forces that set off that motion, the phonons' mean energy is 34 meV, and so the Huang–Rhys factor is 6.7. That makes the band 0.21 eV wide at half its height in the cold, and 0.27 eV at 300 K. The two states' parabolas cross 2.3 eV up, which is the classical barrier to capture without light. Any error in HSE06's gap passes into these energies. Stiff modes rule the phonons' mean energy, so the Huang–Rhys factor is a lower bound. In our tests in GaN, this method's emission peaks were 0.15 to 0.9 eV too low.", "That near the conduction-band bottom, and at so high a charge, (−1/−2) may not lie in the gap at all, given the error of the correction for the cell's size. Not every starting structure settled in the search for a distortion that traps a hole at a charge of −1, so a lower state at a charge of 0 may have been missed.", "These further numbers aren't settled. At a charge of 0 the search for a trapped hole found one that is bound by 1.86 eV, but only 22% of it lies on its leading atom. The distortion that traps the hole costs 0.25 eV, so that its light would peak at 1.04 eV.", "These numbers aren't settled, and are only for information. With the Fermi level at the valence-band top, the formation energy came out at 2.75 eV at a charge of +3.", "The size correction reaches 2.3 eV, so the energy at a charge of −3 is less sure. The level (+2/+1) lies inside r²SCAN's own valence band, and would leave the gap if it moved with that edge to HSE06's. Only the nearest neighbours are listed, so longer bonds may be left out. HSE06 often makes so wide a gap too narrow, by a few tenths of an eV or, in the widest, by over 2 eV, so levels may lie further from one edge or both than is given, and one just inside the true gap may be missed. The edges' error also passes into the formation energies of charged states, and of those with a shallow or localised carrier."]}, "run_times": {"this_property": ["Our DFT code, r²SCAN single point (8 atoms, 75 k-points): 2 s on 4 vCPUs (AMD EPYC).", "Our DFT code, HSE06 single point with band energies (8 atoms, 75 k-points, bands at 2 k-points): 17 s on 16 vCPUs (AMD EPYC).", "Our DFT code, r²SCAN single point with band energies (8 atoms, 147 k-points, bands at 4 k-points): 3 s on 4 vCPUs (AMD EPYC).", "Our DFT code, r²SCAN DFPT Γ-point phonons, permittivity and Born charges with their ground state (8 atoms, 5×5×5 k-mesh, 6×6×6 k-mesh for the field's response in a reduced basis): 66 s on 16 vCPUs (AMD EPYC).", "pydefect, finite-size charge corrections, 32 runs: 2 s each on 4 vCPUs (Intel Xeon), summing to 64 s.", "Its runs, timed or not, include those on the perfect crystal, and any on an element, but not those behind its hull of competing phases."]}}